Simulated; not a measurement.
{"formula": "FeTiTaO6", "space_group": "P4_2nm", "property": "magnetic ordering temperature, exchange couplings and magnons", "method": {"name": "r²SCAN+U (U = 2.5 eV on Fe and 1.4 eV on Ti) fit to collinear orders' energies, with a classical Monte Carlo", "program": "The DFT code and UppASD 6.0.2", "known_error": "On oxides and fluorides with a U it was mostly too low, and came within a quarter of the measured ordering temperature for 7 of 9 in our first test but only 1 of 11 in a second, where it gave 0.1 to 2 times the measured one, and it was far too high for a ferromagnetic iodide."}, "notes": ["These values belong to the calculated collinear order, which may well not be the real one, and another order would have others.", "The couplings are from the energies of collinear orders, with the relaxed crystal held. 14 runs were made, in cells of up to 36 atoms. The k-meshes have 24 to 75 points.", "The model leaves out anisotropy, which can hold a collinear order against a small gain.", "The Curie–Weiss temperature is much rougher than an ordering temperature, and can have the wrong sign where couplings compete.", "A coupling's neighbours are the number of such pairs that an atom of its first site has, on average.", "With the same couplings, quantum spins S would have mean-field and Curie–Weiss temperatures (S + 1)/S times as large as these classical ones.", "With a U the couplings and magnons may still be too strong. Classical spins order too low, which can hide that in the temperature.", "The values leave out spin–orbit coupling.", "The remaining notes are on the crystal's structure and ground state.", "In our tests on oxides, the gap in r²SCAN with a U missed measured ones by 0.5 eV on average, and was about as often too wide as too narrow.", "r²SCAN+U can choose the wrong magnetic order, or give one to a crystal that really has none."], "caution": "Some of these results are doubtful; see the notes after them.", "values": {"neel_temperature_K": null, "mean_field_temperature_K": null, "curie_weiss_temperature_K": -23, "model_keeps_the_order": false, "magnon_bandwidth_meV": null, "mean_spins_with_what_they_induce_μB": {"Fe": 5.0}, "chief_couplings": [{"pair": "Fe–Fe", "distance_Å": 4.65, "neighbours": 4, "spins": "half opposed", "J_meV": -0.18}, {"pair": "Fe–Fe", "distance_Å": 5.6, "neighbours": 4, "spins": "half opposed", "J_meV": 0.33}, {"pair": "Fe–Fe", "distance_Å": 5.6, "neighbours": 4, "spins": "half opposed", "J_meV": 0.25}, {"pair": "Fe–Fe", "distance_Å": 6.58, "neighbours": 2, "spins": "opposed", "J_meV": -3.7}, {"pair": "Fe–Fe", "distance_Å": 9.06, "neighbours": 2, "spins": "parallel", "J_meV": -0.06}]}, "structure": {"cell": {"a": 4.654, "c": 9.057}, "sites": [["Fe", "2a", 0, 0, 0], ["Ti", "2a", 0, 0, 0.3319], ["Ta", "2a", 0, 0, 0.6661], ["O", "4c", 0.1928, 0.1928, 0.4977], ["O", "4c", 0.1971, 0.1971, 0.1698], ["O", "4c", 0.2004, 0.2004, 0.8282]], "relaxed_in": "r²SCAN+U (U = 2.5 eV on Fe and 1.4 eV on Ti)", "starting_structure": "a calculated one from the Materials Project"}, "ground_state": {"method": "r²SCAN+U", "program": "dft", "energy_above_hull_meV_per_atom": 14, "magnetic_order": "antiferromagnetic"}, "notes_on_the_results": {"notes": ["They are fitted to E = −Σ J e·e over pairs of unit vectors, so a positive J favours parallel spins. There are 5 couplings, out to 9.1 Å, which take in those of longer bonds. The fit has no separate term for 3 bonds within that reach. The fit misses the energies by 0.01 meV per spin, where those energies span 9.0 meV per spin.", "All of one atom's couplings add up to: Fe +7.26 meV. In such a sum each counts as positive where it favours this order. In the model, parallel spins lie 6.6 meV per spin above this order, with the structure held.", "Cooled in UppASD, the model ends in a spiral or canted state, 0.13 meV per spin below this order. That gain is 3.5% of the cooled state's energy. In that state the Fe–Fe pairs at 5.60 Å that are opposed in this order have a mean cosine of 0.00, and the Fe–Fe pairs at 5.60 Å that are parallel in this order have a mean cosine of 0.00.", "In a classical Monte Carlo (UppASD) the cooled state orders at 4.3 K, against 29 K in mean field. Since that state isn't the collinear order that was calculated, neither of its temperatures is given as a value. Many other orders have almost the same energy, and the order in which the simulated sample began may only be frozen in, so the Monte Carlo's figure is an upper bound."]}, "run_times": {"this_property": ["r²SCAN+U single point, 5 runs (36 atoms, spin-polarised): from 19 s (24 k-points) to 30 s (32 k-points) on 16 vCPUs (AMD EPYC), summing to 1.9 min.", "r²SCAN+U single point, 9 runs (spin-polarised): from 24 s (18 atoms, 75 k-points) to 55 s (36 atoms, 32 k-points) on 4 vCPUs (AMD EPYC), summing to 6.8 min.", "UppASD, classical Heisenberg Monte Carlo temperature scan with the model's ground state (4 spins and 32 couplings per cell, supercells of some thousands of spins): 28 s on 16 vCPUs (Intel Xeon).", "Together these used 66 vCPU-minutes."]}}